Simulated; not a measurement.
{"formula": "Y4Ga2S", "space_group": "C2/m", "property": "relaxed structure and formation energy", "method": {"name": "r²SCAN", "program": "dft", "known_error": "On alloys and other crystals with few anions or none in our tests, it missed measured formation enthalpies by 0.05 eV per atom and volumes by 1.5% on average. Its competing phases and elements may have used any of our builds. Put on one zero, their energies agreed within 0.13 meV per atom in nine of ten, but about one magnetic run in fifty ended in another state."}, "notes": ["A learned potential took the relaxation's first steps, and DFT finished it. No distortion of lower symmetry was looked for, except any that an order of spins or orbitals brings, so the crystal may be unstable against one.", "The hull is built from a list of measured and predicted phases of these elements, in the same method. Most of those were relaxed by a learned potential and then loosely by DFT, which in a few left the potential's cell as it was.", "In our tests the cohesive energies of 22 transition metals missed by 0.4 eV per atom on average, and a compound carries its elements' errors in proportion.", "The states at the Fermi level are averaged over about 0.1 eV.", "A label such as Y1 counts that element's sites, in the structure's order.", "The formation energy is relative to hcp Y (ferromagnetic in r²SCAN, unlike the real metal; the moments lower that metal by about 40 meV per Y atom), α-Ga and orthorhombic S₈.", "Our list of phases has no other structure of this formula, so none was compared."], "caution": "Some of these results are doubtful; see the notes after them.", "values": {"formation_energy_eV_per_atom": -1.089, "energy_above_hull_meV_per_atom": 35, "cohesive_energy_eV_per_atom": 4.68, "band_gap_eV": 0.0, "states_at_fermi_level_per_eV_per_atom": 0.46, "unenhanced_sommerfeld_coefficient_mJ_per_K2_per_mol_of_atoms": 1.09, "density_g_per_cm3": 5.07, "volume_Å3_per_atom": 24.66, "magnetic_order": "antiferromagnetic", "kind_of_order_is_decided_in_this_method": true, "net_moment_μB_per_formula_unit": 0.0, "dimensions_of_bonding": 3, "is_polar": false, "nearest_neighbours_Å": {"Ga–Ga": 2.64, "Y–S": 2.73}, "neighbours": {"Y1": "1 S at 2.73 Å, 4 Ga (2 at 3.05 and 2 at 3.08 Å) and 6 Y at 3.69 to 3.85 Å [1 more Ga at 3.76 Å]", "Y2": "2 S at 2.73 Å, 3 Ga (2 at 2.96 and 1 at 3.25 Å) and 3 Y (2 at 3.58 and 1 at 3.59 Å)", "Ga": "1 Ga at 2.64 Å and 7 Y at 2.96 to 3.25 Å", "S": "6 Y at 2.73 Å [SY₆ octahedron, angles 82 to 98°]"}, "lowest_mixture_of_other_formulas": [{"formula": "Y3Ga2", "space_group": "I4/mcm", "share_of_atoms": 0.595, "formation_energy_eV_per_atom": -0.653, "structure_is_from": "the Materials Project"}, {"formula": "Y4GaS3", "space_group": "I4/mmm", "share_of_atoms": 0.381, "formation_energy_eV_per_atom": -1.93, "structure_is_from": "Alexandria"}, {"formula": "Y", "share_of_atoms": 0.024}], "energy_above_that_mixture_meV_per_atom": 35}, "structure": {"cell": {"a": 12.041, "b": 4.121, "c": 8.477, "beta": 124.82}, "sites": [["Y", "4i", 0.0857, 0, 0.376], ["Y", "4i", 0.324, 0, 0.9103], ["Ga", "4i", 0.3803, 0, 0.3343], ["S", "2a", 0, 0, 0]], "relaxed_in": "r²SCAN", "before_relaxation": {"source": "a calculated one from the Alexandria database", "space_group": "C2/m", "cell": {"a": 12, "b": 4.113, "c": 8.552, "beta": 124.8}, "sites": [["Y", "4i", 0.0863, 0, 0.3704], ["Y", "4i", 0.3256, 0, 0.9158], ["Ga", "4i", 0.3785, 0, 0.3368], ["S", "2a", 0, 0, 0]]}}, "notes_on_the_results": {"notes": ["The relaxed crystal is itself among the listed phases, one from Alexandria.", "Only some starts reach its moments, and DFT often gives such a metal moments that the real one lacks, so this one's may not be real."]}, "run_times": {"relaxation_and_ground_state": ["The learned potential PET-MAD, first guess at the structure, which DFT may not use (7 atoms): 13 s on 4 vCPUs (AMD EPYC).", "r²SCAN single point, 3 runs (7 atoms): from 11 s (288 k-points, light settings) to 25 s (480 k-points) on 4 vCPUs (AMD EPYC), summing to 53 s.", "r²SCAN single point, 12 runs (spin-polarised): from 7 s (7 atoms, 300 k-points, light settings) to 44 s (14 atoms, 144 k-points, light settings) on 16 vCPUs (AMD EPYC), summing to 3.9 min.", "r²SCAN relaxation, 4 runs: from 10 s (7 atoms, 240 k-points, 5 steps) to 37 s (14 atoms, 288 k-points, spin-polarised, 4 steps) on 16 vCPUs (AMD EPYC), summing to 98 s.", "r²SCAN single point with band energies (14 atoms, 288 k-points, bands at 229 k-points, spin-polarised): 58 s on 16 vCPUs (AMD EPYC).", "Together these used 1.8 vCPU-hours."]}}